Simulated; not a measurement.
{"formula": "SrFeO3", "space_group": "C222_1", "property": "orbital make-up of the electronic states", "method": {"name": "r²SCAN+U (U = 2.5 eV on Fe), with Löwdin's projections of the states", "program": "our DFT code", "known_error": "In our tests on eleven compounds of Cr to Ni, VASP's U, which acts on other orbitals than our DFT code's, gave the d states 1 to 9 points more of the valence edge, in one made the lowest empty state another band's, and moved the d states' centre up by up to 0.4 eV and the anion's p down by up to 0.6 in the five where those were compared, while another choice of orbitals often changes a share by 10 to 60% of itself."}, "notes": ["Our DFT code projects the states on free atoms' orbitals, made orthogonal by Löwdin's method, and our own script averages over energy, so counts and shares are approximate.", "A shell's centre is the mean energy of the middle 80% of its filled states, over all its element's atoms, and its marks are the means around their 10% and 90% points. Its count includes its share of the bonds, so a formally empty shell has one too.", "What a shell has below the lowest energy that is counted, as in the 2s bands of N, O and F, is left out, so its count can be short.", "Energies are from the valence-band top, and states are counted down to −12 eV. A shell may have gaps between its marks, so its centre is a mean and needn't be a level. Weight in a distant band can pull a mark far out, and the centre too.", "The U lowers the filled states of the shell that it acts on and raises the empty ones, so these figures depend on its size.", "The shares of the highest filled and the lowest empty state are means over any states that are degenerate with them. Those within 0.3 eV can differ, since a flatter band nearby can outweigh that state.", "The rest of the states lies in shells that aren't named, such as most elements' outer s, or in no orbital, as between the atoms. Most metals' empty p shells aren't projected on, so their neighbours' counts and shares take in part of that weight.", "The empty d shell of Sr is projected on for the shares, and not for the counts.", "The d shell of Sr is wide enough to take in part of the neighbours' states, so its weight in the filled states can be too high.", "The remaining notes are on the crystal's structure and ground state.", "In our tests on oxides, the gap in r²SCAN with a U missed measured ones by 0.5 eV on average, and was about as often too wide as too narrow.", "r²SCAN+U can choose the wrong magnetic order, or give one to a crystal that really has none."], "caution": "The crystal's structure or ground state is in some doubt; see the notes after the results.", "values": {"filled_shells": {"Fe 3d": {"electrons_per_atom": 5.6, "centre_eV": -5.83, "lower_mark_eV": -7.2, "upper_mark_eV": -2.2}, "O 2p": {"electrons_per_atom": 5.1, "centre_eV": -2.67, "lower_mark_eV": -5.5, "upper_mark_eV": -0.9}}, "shares_within_0.3_eV_of_the_valence_band_top_percent": {"O 2p": 77, "Fe 3d": 18, "Sr 4d": 2, "the rest": 3}, "shares_within_0.3_eV_of_the_conduction_band_bottom_percent": {"O 2p": 65, "Fe 3d": 27, "Sr 4d": 2, "the rest": 5}, "shares_of_the_highest_filled_state_percent": {"O 2p": 71, "Fe 3d": 23, "Sr 4d": 2, "the rest": 5}, "shares_of_the_lowest_empty_state_percent": {"O 2p": 66, "Fe 3d": 26, "Sr 4d": 3, "the rest": 5}}, "structure": {"cell": {"a": 5.483, "b": 9.486, "c": 9.289}, "sites": [["Sr", "4a", 0.0202, 0, 0], ["Sr", "4b", 0, 0.3346, 0.25], ["Fe", "8c", 0.0145, 0.3344, 0.8877], ["O", "4a", 0.5465, 0, 0], ["O", "4b", 0, 0.8182, 0.25], ["O", "8c", 0.2235, 0.247, 0.4798], ["O", "8c", 0.2315, 0.4134, 0.7222]], "relaxed_in": "r²SCAN+U (U = 2.5 eV on Fe)", "starting_structure": "a guess, made by putting other elements into another crystal's structure, and relaxing or resizing it with learned potentials"}, "ground_state": {"method": "r²SCAN+U", "program": "our DFT code", "energy_above_hull_meV_per_atom": 47, "magnetic_order": "antiferromagnetic"}, "notes_on_the_results": {"notes": ["The remaining notes are on the crystal's structure and ground state.", "The crystal lies 47 meV per atom above another structure of this formula, one from the Materials Project in space group Pm-3m.", "The electrons with a U may settle in several states, and this is the lowest that a search found in this cell."]}, "run_times": {"this_property": ["Our DFT code, r²SCAN+U single point with density of states, 2 runs (20 atoms, 144 k-points, 864-point k-mesh for the density of states, spin-polarised): 3.0 min each on 16 vCPUs (AMD EPYC).", "Of these, the runs added for the analysis of the shells (methods run: r²SCAN+U) used 48 vCPU-minutes.", "Of these, the runs added for the analysis of the band edges (methods run: r²SCAN+U) used 48 vCPU-minutes.", "A calculation may also rest on runs that weren't added for it."]}}